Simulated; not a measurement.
{"formula": "C9H12N2O2S", "space_group": "P2_1", "property": "band gap under pressure", "method": {"name": "r²SCAN+rVV10, from cells of slightly less and more volume with the shape and atoms relaxed, at 0 K", "program": "dft", "known_error": "In our tests of r²SCAN on nine mostly stiff crystals without moments, the gap's dE/d ln V was on average 1.0 eV from the measured one and its dE/dP 7 meV per GPa, though a soft crystal's error per GPa can be many times that."}, "notes": ["Its molecules, chains or layers are only weakly bound to one another, so the modulus, and any slope per GPa, is rough.", "The remaining notes are on the crystal's structure and ground state.", "In a crystal of molecules, the gap in r²SCAN+rVV10 was typically 35 to 45% narrower than by G₀W₀ in our tests."], "caution": "Some of these results are doubtful; see the notes after them.", "structure": {"cell": {"a": 5.195, "b": 9.31, "c": 9.935, "beta": 100.26}, "sites": [["C", "2a", 0.0198, 0.0066, 0.0431], ["C", "2a", 0.0526, 0.0569, 0.1764], ["C", "2a", 0.1205, 0.6591, 0.7893], ["C", "2a", 0.1813, 0.5586, 0.0572], ["C", "2a", 0.2071, 0.5, 0.2], ["C", "2a", 0.3206, 0.7111, 0.8887], ["C", "2a", 0.3516, 0.6636, 0.0241], ["C", "2a", 0.4372, 0.226, 0.8683], ["C", "2a", 0.4707, 0.1849, 0.7242], ["H", "2a", 0.0952, 0.7004, 0.6857], ["H", "2a", 0.0562, 0.5465, 0.2524], ["H", "2a", 0.1508, 0.9258, 0.0149], ["H", "2a", 0.2111, 0.017, 0.2531], ["H", "2a", 0.1763, 0.3842, 0.1963], ["H", "2a", 0.1837, 0.4915, 0.516], ["H", "2a", 0.2461, 0.1899, 0.8868], ["H", "2a", 0.2933, 0.2068, 0.6506], ["H", "2a", 0.369, 0.7465, 0.3069], ["H", "2a", 0.4525, 0.7922, 0.8619], ["H", "2a", 0.4352, 0.3433, 0.8764], ["H", "2a", 0.4275, 0.6144, 0.5658], ["O", "2a", 0.1878, 0.9777, 0.523], ["O", "2a", 0.4532, 0.3022, 0.3996], ["N", "2a", 0.3798, 0.5108, 0.5379], ["N", "2a", 0.4694, 0.5303, 0.2772], ["S", "2a", 0.4592, 0.9479, 0.5742]], "relaxed_in": "r²SCAN+rVV10", "starting_structure": "a measured one from the Crystallography Open Database"}, "values": {"gap_slope_with_pressure_meV_per_GPa": -111, "gap_slope_with_log_volume_eV": 1.38, "least_direct_gap_slope_with_log_volume_eV": 0.98, "hydrostatic_bulk_modulus_GPa": 12.4}, "ground_state": {"method": "r²SCAN+rVV10", "program": "dft", "energy_above_hull_meV_per_atom": 195, "band_gap_eV": 4.38, "magnetic_order": "none"}, "notes_on_the_results": {"notes": ["With 2% less and more volume (steps of 0.02 in ln V), and the shape and atoms relaxed, the pressure changes by +0.27 and −0.23 GPa, which is a bulk modulus of 12.4 GPa. Each 1% of volume changes a by 0.35%, b by 0.44% and c by 0.25%, and the angles too.", "The r²SCAN+rVV10 gap changes by −28 meV when squeezed and by +27 meV when stretched, so dE/d ln V is 1.38 eV and dE/dP is −110.9 meV per GPa.", "The least direct gap changes by −20 meV when squeezed and by +19 meV when stretched, so its dE/d ln V is 0.98 eV and its dE/dP is −78.9 meV per GPa.", "A slope of under 1 eV in the volume is within the method's error, so even its sign is unsure.", "The remaining notes are on the crystal's structure and ground state.", "Its volume ends 6% smaller than in the measured structure from which it began. The calculation leaves out thermal and zero-point expansion."]}, "run_times": {"this_property": ["r²SCAN+rVV10 relaxation in a fixed cell, 9 runs (52 atoms, 72 k-points): from 19 s (1 step) to 1.8 min (9 steps) on 16 vCPUs (Intel Xeon), summing to 9.5 min.", "r²SCAN+rVV10 single point with band energies, 3 runs (52 atoms): from 35 s (20 k-points, bands at 59 k-points) to 42 s (20 k-points, bands at 74 k-points) on 16 vCPUs, summing to 1.9 min.", "Together these used 3.0 vCPU-hours."]}}